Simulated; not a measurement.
{"series": "A molecule breaks one of a surface atom's bonds (the etchant: H₂O; the proton's relay: H₂O; the surface: β-Si₃N₄(0001) with 6.0 NH₂ and 6.0 NH per nm²; the site: 1; the atom's end groups at first: (OH); the kind of bond: one to the solid; the earlier steps' gas: H₂O)", "what_changes": "the number of earlier steps on that atom, and where an atom has unlike bonds the one that breaks", "about": "These values are gathered from the members' own records, and the series may have further members that aren't given here. A pair of members is compared in the methods that have both. The methods disagree on it if two put it in opposite orders, each by more than any stated margin, and it's otherwise too close to tell if one is within that margin. Signs are counted likewise. A percentage is null where the mean size is within the margin. Agreement between methods doesn't show that they're right.", "quantities": [{"quantity": "the barrier from the lowest earlier minimum on the surface to the saddle, in eV"}, {"quantity": "the largest rise on the whole way from the reactants to the products, any desorption included, in eV"}, {"quantity": "the saddle's energy from the gas, in eV"}, {"quantity": "the adsorption energy, in eV", "methods_and_checks": ["Plane-wave PAW DFT on slabs in VASP 6.6.1, with no zero-point terms. A learned potential proposed the structures, r²SCAN+rVV10 converged them, and any other method is a single point on those. Where 17 saddles from the same search were set against experiments, mostly for small molecules on silicon and metals, r²SCAN+rVV10's energy from the gas was off by 0.38 eV on average (70% of their mean size), and too low in 16. Against seven measured activation energies of eliminations from silanes, halodisilanes and germanes in the gas, r²SCAN+rVV10 with zero-point terms was off by 0.18 eV on average (8%), and missed our mark on the changes between like reactions (0.28 eV off, or about 100% of their mean size). On those molecules ωB97M-V (7%) and CCSD(T) (5%) met our marks. The highest step of one atom's removal didn't predict the measured activation energies of eight whole etches of Si and SiO₂, and missed our mark. Three of those, all by halogens or their atoms, had a stage for which no path to a stable product was found, and the other five were off by 0.8 eV on average (about 80%). These checks, and any counts of repeated searches, are from calculations in our DFT code, another code. The quickest 26 of 28 steps that were searched afresh in both codes had the same sort of outcome, though in one a search found only a part of the path. Their r²SCAN+rVV10 barriers and other energies differed by a mean 0.018 eV (under 2%), and by at most 0.05 eV but for two reaction energies (0.13 and 0.28 eV), whose searches probably found different products. The other 2 weren't compared. RPBE has no dispersion term, so can put a state that dispersion binds, as it does a large adsorbed molecule, far too high. The methods' agreement is therefore also counted without it. A value “on a cluster” is a hybrid's on the slab, corrected to the named method on a cluster that is cut from it, and so isn't independent of that hybrid's."], "agreement": {"margin": 0.03, "all methods but CCSD(T) on a cluster and RPBE and ωB97M-V on a cluster": {"on_each_pair's_order": {"agree": 5, "disagree": 0, "too_close_to_tell": 1}}, "all methods": {"on_each_pair's_order": {"agree": 4, "disagree": 2}}, "HSE06-D3(BJ) against r²SCAN+rVV10": {"on_each_pair's_order": {"agree": 5, "disagree": 0, "too_close_to_tell": 1}, "mean_difference": 0.105, "mean_absolute_difference_as_percent_of_the_mean_size": 8.7}, "rev-vdW-DF2 against r²SCAN+rVV10": {"on_each_pair's_order": {"agree": 5, "disagree": 0, "too_close_to_tell": 1}, "mean_difference": 0.117, "mean_absolute_difference_as_percent_of_the_mean_size": 9.8}, "RPBE against r²SCAN+rVV10": {"on_each_pair's_order": {"agree": 4, "disagree": 1, "too_close_to_tell": 1}, "mean_difference": 0.797, "mean_absolute_difference_as_percent_of_the_mean_size": 66.5}, "ωB97M-V on a cluster against r²SCAN+rVV10": {"on_each_pair's_order": {"agree": 5, "disagree": 0, "too_close_to_tell": 1}, "mean_difference": 0.133, "mean_absolute_difference_as_percent_of_the_mean_size": 11.0}, "CCSD(T) on a cluster against r²SCAN+rVV10": {"on_each_pair's_order": {"agree": 2, "disagree": 0, "too_close_to_tell": 1}, "mean_difference": 0.167, "mean_absolute_difference_as_percent_of_the_mean_size": 14.0}}}, {"quantity": "the reaction energy, in eV", "methods_and_checks": ["Plane-wave PAW DFT on slabs in VASP 6.6.1, with no zero-point terms. A learned potential proposed the structures, r²SCAN+rVV10 converged them, and any other method is a single point on those. Where 17 saddles from the same search were set against experiments, mostly for small molecules on silicon and metals, r²SCAN+rVV10's energy from the gas was off by 0.38 eV on average (70% of their mean size), and too low in 16. Against seven measured activation energies of eliminations from silanes, halodisilanes and germanes in the gas, r²SCAN+rVV10 with zero-point terms was off by 0.18 eV on average (8%), and missed our mark on the changes between like reactions (0.28 eV off, or about 100% of their mean size). On those molecules ωB97M-V (7%) and CCSD(T) (5%) met our marks. The highest step of one atom's removal didn't predict the measured activation energies of eight whole etches of Si and SiO₂, and missed our mark. Three of those, all by halogens or their atoms, had a stage for which no path to a stable product was found, and the other five were off by 0.8 eV on average (about 80%). These checks, and any counts of repeated searches, are from calculations in our DFT code, another code. The quickest 26 of 28 steps that were searched afresh in both codes had the same sort of outcome, though in one a search found only a part of the path. Their r²SCAN+rVV10 barriers and other energies differed by a mean 0.018 eV (under 2%), and by at most 0.05 eV but for two reaction energies (0.13 and 0.28 eV), whose searches probably found different products. The other 2 weren't compared. RPBE has no dispersion term, so can put a state that dispersion binds, as it does a large adsorbed molecule, far too high. The methods' agreement is therefore also counted without it. A value “on a cluster” is a hybrid's on the slab, corrected to the named method on a cluster that is cut from it, and so isn't independent of that hybrid's."], "agreement": {"margin": 0.03, "all methods but RPBE and CCSD(T) on a cluster and ωB97M-V on a cluster": {"on_each_pair's_order": {"agree": 6, "disagree": 0}}, "all methods": {"on_each_pair's_order": {"agree": 6, "disagree": 0}}, "HSE06-D3(BJ) against r²SCAN+rVV10": {"on_each_pair's_order": {"agree": 6, "disagree": 0}, "mean_difference": 0.145, "mean_absolute_difference_as_percent_of_the_mean_size": 21.2}, "rev-vdW-DF2 against r²SCAN+rVV10": {"on_each_pair's_order": {"agree": 6, "disagree": 0}, "mean_difference": 0.09, "mean_absolute_difference_as_percent_of_the_mean_size": 13.1}, "RPBE against r²SCAN+rVV10": {"on_each_pair's_order": {"agree": 6, "disagree": 0}, "mean_difference": 0.16, "mean_absolute_difference_as_percent_of_the_mean_size": 83.2}, "CCSD(T) on a cluster against r²SCAN+rVV10": {"on_each_pair's_order": {"agree": 1, "disagree": 0}, "mean_difference": 0.095, "mean_absolute_difference_as_percent_of_the_mean_size": 18.4}, "ωB97M-V on a cluster against r²SCAN+rVV10": {"on_each_pair's_order": {"agree": 1, "disagree": 0}, "mean_difference": 0.07, "mean_absolute_difference_as_percent_of_the_mean_size": 13.6}}}]}